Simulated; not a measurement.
{"defect": "interstitial H", "place": "2.0 Å from the electrode's outer plane at interface 1", "stack": "amorphous SiO₂ between TiN(001) electrodes with 1.7 more O per nm²", "series": ["Interstitial H, in a stack of amorphous SiO₂ between TiN(001) electrodes with 1.7 more O per nm², by its depth", "Interstitials at interface 1, in a stack of amorphous SiO₂ between TiN(001) electrodes with 1.7 more O per nm², by the element", "Interstitial H at the interface, for amorphous SiO₂ between electrodes, by the electrode"], "model": "The clean cell has 266 atoms and an area of 116 Å², with sides of 10.8 and 10.8 Å. It repeats the electrode and the oxide with no vacuum, so it's a shorted capacitor with two interfaces, whose outer planes of metal are 20.8 Å apart. The electrode is 5 atomic planes of rock-salt TiN(001). It has r²SCAN's lattice. The oxide has 2 O atoms beyond its formula for each interface. The learned potential PET-MAD melted the oxide and cooled it over 19 ps to its bulk's density, with springs that kept the electrode whole, the silica fully bonded and the layers from mixing. r²SCAN took the lowest of 2 such stacks, tried 14 local disturbances on it (none of the last round lowered it by over 0.06 eV), and relaxed its atoms and period. It is one model, and a real interface has many structures. A barrier comes from a straight line through the oxide's inner potentials, extended towards the metal, though in a glass they can bend. ", "method": "Plane-wave PAW DFT in our DFT code, with waves that fade out about a cutoff of 510 eV and end at 561, a shifted 2×2×1 k-mesh and 0.2 eV of Gaussian smearing, extrapolated to none. The meta-GGA r²SCAN relaxed all the atoms. The screened hybrid HSE06, the meta-GGA LAK and the GGA PBEsol are single points on its structures. Each functional's last run had a search for lower electronic states, and a free spin unless a note says otherwise. A hybrid gives the oxide the widest gap of these, and is the least suited to the metal. The learned potential PET-MAD tried it in 14 voids of this region, and relaxed 26 more starts around the best. r²SCAN relaxed 1 of the resulting forms. Before r²SCAN's lowest form was chosen, another learned potential relaxed 64 distortions of the best so far, and r²SCAN relaxed 1 of the new forms that it gave. The lattice is the clean stack's. Every formation energy includes r²SCAN's step to a 4×4×1 mesh, which is −0.01 eV. The oxide's band edges are its bulk's in the same functional, lined up by the potential at its inner atoms. A glass's lie in the tails of its bands. The cell is neutral, so any charge on the defect comes from the electrodes, whose Fermi level sets it. Every value is for this cell's 8.6 × 10¹³ defects per cm², with no correction to a lone defect. Inside the oxide that density favours smaller charges, lowers a positive defect's levels and raises a negative one's. No value has vibrations or temperature.", "known_errors": "Against 10 measured barriers for electrons, in stacks with stoichiometric interfaces, HSE06 was 1.34 eV off on average (42% of their size), mostly too low. That failed our check, as it did no better between like cases than predicting no change. Against 8 measured barriers for electrons, in stacks with oxidised interfaces, HSE06 was 0.80 eV off on average (25% of their size), mostly too low. That failed our check, as it did no better between like cases than predicting no change. A defect's shift of the barrier had the measured sign in 9 of 9 cases in HSE06, as a median over sites, though 7 of those medians were under 0.1 eV. No formation energy or size of a shift was checked. Where this model's barriers differ from a real gate's, a defect inside the oxide can take another charge there, and its energy differs by about its charge times that. In r²SCAN, doubling the cell's area (at one k-point) lowered the formation energies of charged defects inside the oxide by 0.07 to 0.21 eV in HfO₂ (four cases, averaging 3.5% of their mean size) and by 0.4 to 0.5 eV in SiO₂ (three, 23%). It moved two in amorphous Al₂O₃ by −0.1 and +0.7 eV, the second of which had rebuilt the small cell's glass, and two at an interface by up to 0.06 eV. A harder search, from other random starts, agreed within 0.02 eV in 22 of 23 sampled cases, and lowered one O vacancy in a glass by 1.4 eV (23%). Both used only PET-MAD. Further starts from another learned potential lowered 5 of 50 cases by over 0.1 eV, by a median of 0.4 eV (19%) and up to 4.8, and the method says whether this case had those. No search annealed, so a lower form can still be missed, above all in a glass.", "conventions": "A formation energy exchanges atoms with H₂ molecules. Edges and peaks count from the Fermi level, and the near atoms' places from the defect, with z rising through the oxide from interface 1 to 2. The barrier runs from the Fermi level to the oxide's conduction edge. The bands' shift fades towards a far electrode because the two are shorted. The barrier's shift follows that of the bands back to the nearer interface, and a positive one raises the electrode's effective work function. A peak is one in the density of Kohn–Sham states on the oxide's atoms near the defect, between −5 and +2.8 eV, and isn't a charge transition level. An orbital of both spins that lay wholly on those atoms would count as two states.", "formation_energy_eV": {"HSE06": -0.25, "LAK": -0.26, "r²SCAN": -0.24, "PBEsol": -0.34}, "electron_barrier_of_the_clean_interface_eV": {"HSE06": 2.65, "LAK": 2.2, "r²SCAN": 2.47, "PBEsol": 2.19}, "shift_of_that_barrier_eV": {"HSE06": 0.26, "LAK": 0.26, "r²SCAN": 0.26, "PBEsol": 0.24}, "agreement_of_the_functionals": {"formation_energy": "the same sign in all, with a spread of 0.10 eV, or 37% of its mean size", "shift_of_the_barrier": "the same sign in all, with a spread of 0.02 eV, or 8% of its mean size"}, "relaxed_structure": {"r²SCAN": {"bonds_angstrom": {"H267": {"Si259": 1.58, "Ti124": 2.09}}, "new_bonds_between_host_atoms_angstrom": {"O208–Si259": 1.89}, "largest_move_of_a_host_atom_angstrom": {"within 5 Å": 0.65, "beyond": 0.15}, "near_atoms_angstrom": {"H267": [0.0, 0.0, 0.0], "Si259": [1.53, 0.36, 0.09], "Ti124": [-0.64, 0.06, -1.99], "N112": [1.47, 0.46, -1.84], "O236": [1.96, -1.43, 0.07], "O208": [1.11, 2.19, 0.18], "O142": [1.61, 0.55, 1.79], "N120": [-0.21, -1.99, -2.02], "N113": [-1.07, 2.18, -1.97], "Si239": [1.54, 2.17, 1.8], "Ti123": [1.84, -1.68, -2.03], "O207": [-2.14, -2.55, -0.05], "N121": [-2.72, -0.3, -1.96], "O241": [3.3, 0.77, -0.05], "Ti117": [0.99, 2.66, -1.9], "Ti128": [-2.31, -2.36, -1.9], "Si164": [2.89, -2.3, 1.09]}}}, "other_minima_without_the_electronic_search": {"r²SCAN": [{"eV_higher": 1.09, "bonded_to": "one N"}]}, "electrons": {"HSE06": {"oxide_edges_nearest_the_defect_in_the_clean_stack_eV": {"valence": -4.82, "conduction": 2.65}, "those_edges_as_the_layer_of_defects_shifts_them_eV": {"valence": -4.64, "conduction": 2.83}, "peaks_that_it_adds_in_that_gap": "none found", "bader_electrons_gained_by_the_electrode": -0.67, "bader_charges": {"H267": -0.68, "Si259": 3.21, "Ti124": 1.95}, "their_changes_from_the_clean_stack": {"Si259": -0.05, "Ti124": 0.03}, "spin_on_the_near_atoms_muB": 0.0, "shift_of_the_oxide's_bands_eV_by_distance_from_that_interface": {"4 Å": 0.17, "8 Å": 0.17, "11 Å": 0.12, "14 Å": 0.08, "17 Å": 0.03}}, "LAK": {"oxide_edges_nearest_the_defect_in_the_clean_stack_eV": {"valence": -4.02, "conduction": 2.2}, "those_edges_as_the_layer_of_defects_shifts_them_eV": {"valence": -3.84, "conduction": 2.38}, "peaks_that_it_adds_in_that_gap": [{"eV": -3.61, "state": "filled", "states_on_the_near_atoms": 1.3, "mostly_on": ["O142", "H267", "O241"]}], "bader_electrons_gained_by_the_electrode": -0.69, "bader_charges": {"H267": -0.71, "Si259": 3.26, "Ti124": 1.96}, "their_changes_from_the_clean_stack": {"Si259": -0.05, "Ti124": 0.03}, "spin_on_the_near_atoms_muB": 0.0, "shift_of_the_oxide's_bands_eV_by_distance_from_that_interface": {"4 Å": 0.17, "8 Å": 0.17, "11 Å": 0.12, "14 Å": 0.08, "17 Å": 0.03}}, "r²SCAN": {"oxide_edges_nearest_the_defect_in_the_clean_stack_eV": {"valence": -3.89, "conduction": 2.47}, "those_edges_as_the_layer_of_defects_shifts_them_eV": {"valence": -3.71, "conduction": 2.65}, "peaks_that_it_adds_in_that_gap": [{"eV": -3.5, "state": "filled", "states_on_the_near_atoms": 1.3, "mostly_on": ["O142", "H267", "O241"]}], "bader_electrons_gained_by_the_electrode": -0.67, "bader_charges": {"H267": -0.69, "Si259": 3.23, "Ti124": 1.9}, "their_changes_from_the_clean_stack": {"Si259": -0.05, "Ti124": 0.03}, "spin_on_the_near_atoms_muB": 0.0, "shift_of_the_oxide's_bands_eV_by_distance_from_that_interface": {"4 Å": 0.17, "8 Å": 0.17, "11 Å": 0.11, "14 Å": 0.08, "17 Å": 0.03}}, "PBEsol": {"oxide_edges_nearest_the_defect_in_the_clean_stack_eV": {"valence": -3.44, "conduction": 2.19}, "those_edges_as_the_layer_of_defects_shifts_them_eV": {"valence": -3.28, "conduction": 2.35}, "peaks_that_it_adds_in_that_gap": [{"eV": -3.06, "state": "filled", "states_on_the_near_atoms": 1.3, "mostly_on": ["O142", "H267", "O241"]}], "bader_electrons_gained_by_the_electrode": -0.63, "bader_charges": {"H267": -0.63, "Si259": 3.1, "Ti124": 1.79}, "their_changes_from_the_clean_stack": {"Si259": -0.07, "Ti124": 0.02}, "spin_on_the_near_atoms_muB": 0.0, "shift_of_the_oxide's_bands_eV_by_distance_from_that_interface": {"4 Å": 0.16, "8 Å": 0.16, "11 Å": 0.11, "14 Å": 0.07, "17 Å": 0.03}}}, "in_a_second_code": {"about": "r²SCAN single points in VASP at 600 eV, on the same structures and 2×2×1 mesh, with and without spin, and with its own molecules' energies and our DFT code's step to the denser mesh.", "formation_energy_eV": -0.24, "shift_of_the_barrier_eV": 0.27}, "run_times": ["survey of an interstitial's places with the learned potential PET-MAD (267 atoms): 163 s on 16 vCPUs (Intel Xeon).", "search of the defect's forms with the learned potential PET-MAD (267 atoms): 326 s on 16 vCPUs (Intel Xeon).", "relaxation with r²SCAN in our DFT code, 3 runs (266 to 267 atoms): 79 to 404 s each on 16 vCPUs (AMD EPYC, Intel Xeon).", "single point with r²SCAN in our DFT code, 4 runs (266 to 267 atoms): 369 to 943 s each on 16 vCPUs (AMD EPYC, Intel Xeon).", "relaxations with a learned potential, and not DFT (267 atoms): 14 s on one shared H100.", "single point with HSE06 in our DFT code, 2 runs (266 to 267 atoms): 177 to 231 s each on one H200.", "single point with LAK in our DFT code, 2 runs (266 to 267 atoms): 733 to 1,407 s each on 16 vCPUs (AMD EPYC, Intel Xeon).", "single point with PBEsol in our DFT code, 2 runs (266 to 267 atoms): 420 to 805 s each on 16 vCPUs (AMD EPYC, Intel Xeon)."]}